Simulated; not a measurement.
{"formula": "Li4TlF7", "space_group": "F-43m", "property": "lattice thermal conductivity", "of": {"temperature_K": 300}, "method": {"name": "the phonons' Boltzmann equation with three-phonon, four-phonon and isotope scattering, and wave-like tunnelling between branches, on forces from r²SCAN", "program": "The DFT code, phono3py 4.13 and FourPhonon 1.3, with our own scripts for the force constants", "known_error": "In our test of r²SCAN near 300 K on 44 crystals that are bonded in three dimensions, it lay typically 13% above single crystals' measured values and 50% above polycrystals', and one in ten was off by a factor of 2."}, "notes": ["The crystal is taken as perfectly ordered, and any mixing of its elements on one kind of site, as in a solid solution, would usually lower the conductivity, and greatly if their masses differ widely.", "The conductivity is a mean over directions, for the perfect lattice as it is at 0 K, whether or not that survives to this temperature.", "The force constants were fitted to the forces in 62 randomly displaced supercells, with Born charges found by perturbation theory with r²SCAN.", "The strongest bonds set the cubic forces' share, which says little of a loosely held atom.", "The carriers' medians are weighted by the heat that each mode carries, and that of the free path needn't be the product of the other two. These medians follow whichever modes still carry the heat, so more scattering can raise them.", "Branches are counted from the lowest at each wavevector.", "The phonons' mesh has 729 wavevectors, and a listed mode's share of the heat is that of all its equivalent wavevectors together. The modes nearest Γ also stand for the longer waves that the mesh misses, so their shares, and those of the lowest frequencies, depend on the mesh. The four-phonon rates are sampled at random, so the lifetime and share of a mode that is scattered mostly that way can be far off.", "Tunnelling between branches is in the conductivity, and is left out of the shares of the heat and of the medians.", "An element's sites are numbered in the order in which the structure lists them.", "Wavevectors q are in the reciprocal axes of the conventional cell.", "The vibrations are calculated without spin–orbit coupling, which can shift them with such heavy atoms.", "The remaining notes are on the crystal's structure and ground state.", "The gap of a halide in r²SCAN is typically 25 to 35% too narrow, by our tests."], "structure": {"cell": {"a": 8.606}, "sites": [["Li", "16e", 0.3738, 0.3738, 0.3738], ["Tl", "4a", 0, 0, 0], ["F", "4c", 0.25, 0.25, 0.25], ["F", "24f", 0.2528, 0, 0]], "relaxed_in": "r²SCAN", "starting_structure": "a calculated one, made by putting other elements into a structure from the Materials Project or the Crystallography Open Database and relaxing it with the learned potential PET-OMat"}, "values": {"conductivity_W_per_m_K": 4.8, "isotopically_pure_conductivity_W_per_m_K": 4.9, "conductivity_in_100_nm_grains_W_per_m_K": 3.8, "frequency_below_which_heat_is_carried_in_100_nm_grains_cm-1": {"50%": 70, "90%": 272}, "percent_of_heat_by_the_lowest_three_branches_in_100_nm_grains": 55, "lattice_thermal_diffusivity_mm2_per_s": 1.9, "isochoric_heat_capacity_MJ_per_m3_K": 2.53, "heat_carriers": {"median_free_path_nm": 17, "median_speed_km_per_s": 1.9, "median_lifetime_ps": 9.7, "percent_of_heat_capacity_that_carries_half_the_heat": 2.9}, "frequency_below_which_heat_is_carried_cm-1": {"50%": 55, "90%": 237}, "percent_of_heat_by_frequency_cm-1": {"0 to 50": 43, "50 to 100": 23, "100 to 150": 8, "150 to 200": 11, "200 to 250": 5, "250 to 300": 4, "300 to 350": 2, "over 350": 3}, "percent_of_heat_by_branch": {"1": 18, "2": 26, "3": 21, "4": 1, "5": 2, "6": 3, "7 to 36": 30}, "modes_that_carry_the_most_heat": [{"branch": 3, "at": "q = (1/9, 1/9, 1/9)", "equivalent_wavevectors": 8, "frequency_cm-1": 34, "speed_km_per_s": 4.3, "lifetime_ps": 30, "percent_of_heat": 6.6}, {"branch": 3, "at": "q = (2/9, 0, 0)", "equivalent_wavevectors": 6, "frequency_cm-1": 35, "speed_km_per_s": 3.9, "lifetime_ps": 27, "percent_of_heat": 3.3}, {"branch": 3, "at": "q = (1/3, 1/9, 1/9)", "equivalent_wavevectors": 24, "frequency_cm-1": 57, "speed_km_per_s": 3.2, "lifetime_ps": 11, "percent_of_heat": 2.9}, {"branch": 2, "at": "q = (1/9, 1/9, 1/9)", "equivalent_wavevectors": 8, "frequency_cm-1": 13, "speed_km_per_s": 1.7, "lifetime_ps": 81, "percent_of_heat": 2.8}, {"branch": 1, "at": "q = (1/9, 1/9, 1/9)", "equivalent_wavevectors": 8, "frequency_cm-1": 13, "speed_km_per_s": 1.7, "lifetime_ps": 81, "percent_of_heat": 2.8}, {"branch": 2, "at": "q = (1/3, 1/9, 1/9)", "equivalent_wavevectors": 24, "frequency_cm-1": 28, "speed_km_per_s": 2.0, "lifetime_ps": 26, "percent_of_heat": 2.6}, {"branch": 2, "at": "q = (2/9, 0, 0)", "equivalent_wavevectors": 6, "frequency_cm-1": 18, "speed_km_per_s": 2.0, "lifetime_ps": 68, "percent_of_heat": 2.3}, {"branch": 1, "at": "q = (2/9, 0, 0)", "equivalent_wavevectors": 6, "frequency_cm-1": 18, "speed_km_per_s": 2.0, "lifetime_ps": 68, "percent_of_heat": 2.3}], "heat_capacity_weighted_anharmonic_linewidth_percent_of_frequency": 2.6, "cubic_forces_at_classical_thermal_displacements_percent_of_harmonic": 29, "four_phonon_percent_of_heat_carrying_phonons_scattering": 15, "tunnelling_percent_of_conductivity": 9}, "ground_state": {"method": "r²SCAN", "program": "dft", "energy_above_hull_meV_per_atom": 34, "magnetic_order": "none"}, "notes_on_the_results": {"notes": ["The conductivity would be 19% higher without four-phonon scattering, and 1% lower in the relaxation-time approximation.", "Our own correction for the longest sound waves, which phono3py's mesh samples poorly, gives 9% of the conductivity.", "The grains' walls are taken to scatter every phonon. The conductivity in grains includes 0.42 W/(m K) of tunnelling, which was calculated again with the walls' scattering added to the modes' widths.", "Tunnelling isn't calculated again for the mean values without four-phonon scattering and with one isotope of each element, but is held at 0.43 W/(m K).", "By the fitted force constants, the lowest optical mode at Γ is 73 cm⁻¹, with 95% of its kinetic energy on F (95% on F2); and the lowest mode of the waves that double the cell, at L, is 40 cm⁻¹, moving the atoms mostly across the wavevector, with 68% of its kinetic energy on Tl and 27% on F (26% on F2). A mode can be low because its atoms are heavy, so these shares needn't show which atom is held most loosely.", "A separate calculation of its harmonic spectrum, by frozen waves, found no imaginary mode at its own wavevectors."]}, "run_times": {"this_property": ["Drawing of randomly displaced supercells: 2 s on 4 vCPUs (AMD EPYC).", "r²SCAN single point, 54 runs: from 6 s (36 atoms, 4 k-points) to 20 s (48 atoms, 2×2×2 k-mesh) on 4 vCPUs (Intel Xeon), summing to 11 min.", "r²SCAN single point, 12 runs (60 atoms): from 9 s to 18 s (both of those: 2×2×2 k-mesh) on 16 vCPUs (Intel Xeon), summing to 2.4 min.", "r²SCAN DFPT permittivity and Born charges with their ground state (12 atoms, 4×4×4 k-mesh, further k-points of its own for the field's response): 20 s on 4 vCPUs (Intel Xeon).", "phono3py and FourPhonon, phonon Boltzmann transport with three-phonon scattering and randomly sampled four-phonon processes, after a fit of force constants to given forces (12 atoms, 729 three-phonon q-points): 99 s on 16 vCPUs (Intel Xeon).", "Together these used 1.9 vCPU-hours."]}}